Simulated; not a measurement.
{"formula": "SrCo2(PO4)2", "space_group": "P-1", "property": "vacancy", "of": {"defect": "Co vacancy", "site": ["Co", "2i", 0.3845, 0.1082, 0.4145], "charge": 0}, "method": {"name": "r²SCAN+U (U = 2.3 eV on Co) supercell, relaxed in a fixed cell", "program": "dft", "known_error": ""}, "notes": ["It is in a ferrimagnetic supercell of 104 atoms that repeats every 10.2 Å.", "With a U, the energy of elemental Co has a shift that is fitted to measured formation enthalpies.", "In the compound the chemical potential of Co is at most its element's, and wherever it is lower, the vacancy costs less by as much.", "Only the neutral defect was calculated, though in a crystal with a gap a charged one may cost less.", "An element's sites are numbered in the order in which the structure lists them.", "The remaining notes are on the crystal's structure and ground state.", "In our tests on oxides, the gap in r²SCAN with a U missed measured ones by 0.5 eV on average, and was about as often too wide as too narrow.", "r²SCAN+U can choose the wrong magnetic order, or give one to a crystal that really has none."], "values": {"formation_energy_with_its_atom_put_in_its_element_eV": 4.36, "element_as": "Co's fitted energy", "change_of_net_moment_muB": 3.0}, "structure": {"cell": {"a": 5.02, "b": 8.661, "c": 9.294, "alpha": 114.27, "beta": 102.92, "gamma": 92.97}, "sites": [["Sr", "2i", 0.225, 0.2336, 0.0531], ["Co", "2i", 0.1592, 0.4174, 0.706], ["Co", "2i", 0.3845, 0.1082, 0.4145], ["P", "2i", 0.106, 0.7805, 0.6894], ["P", "2i", 0.3066, 0.7081, 0.187], ["O", "2i", 0.0088, 0.3347, 0.8414], ["O", "2i", 0.0092, 0.6196, 0.7066], ["O", "2i", 0.0267, 0.9355, 0.8186], ["O", "2i", 0.0695, 0.2313, 0.4783], ["O", "2i", 0.3553, 0.7538, 0.0535], ["O", "2i", 0.4165, 0.7958, 0.6992], ["O", "2i", 0.423, 0.8662, 0.3588], ["O", "2i", 0.4406, 0.5568, 0.2007]], "relaxed_in": "r²SCAN+U (U = 2.3 eV on Co)", "starting_structure": "a calculated one from the Materials Project"}, "ground_state": {"method": "r²SCAN+U", "program": "dft", "energy_above_hull_meV_per_atom": 0, "magnetic_order": "ferrimagnetic"}, "notes_on_the_results": {"notes": ["Of the sites that DFT relaxed, the cheapest is Co2.", "Relaxing moves the nearest atoms: 4 O by 0.21 Å outwards on average.", "The crystal's gap in r²SCAN+U is 3.69 eV, and the vacancy leaves 2.0 empty states in it, about 0.6 eV above the valence band, and 4.0 empty states in it, about 1.6 eV above the valence band, and 2.0 empty states in it, about 2.4 eV above the valence band. Its filled levels lie up to about 0.1 eV above the valence band.", "If Co's charge in the crystal is +2, as was assumed, its vacancy leaves two holes. A U can hold them on single atoms, so relaxations were started with them on chosen atoms, and with none chosen. In the lowest, they go partly to 1 Co at 3.0 Å and 1 Co at 3.4 Å from the empty site. The moment within those atoms' spheres is 2.8 μB, against 2.5 in the crystal. Every start ended in that state. No start put a lone hole on a single anion. Other placements may be lower.", "A learned potential (PET-OMat) gave DFT its first guesses, and found no other low minimum by pushing the atoms around this vacancy. Two further starting structures for DFT, on one of the sites, had a new bond between two of the vacancy's anions. Those gave no clearly lower form. Also relaxed: Co1, 1.18 eV higher (its largest move is O's 0.33 Å).", "The remaining notes are on the crystal's structure and ground state.", "Its opposed Co moments are equal, as in an antiferromagnet, and it counts as ferrimagnetic only because no symmetry relates their sites."]}, "run_times": {"this_property": ["The learned potential PET-OMat, relaxations of a supercell with a vacancy (103 atoms, 2 defect positions): 3.3 min on 16 vCPUs (AMD EPYC).", "r²SCAN+U relaxation in a fixed cell, 13 runs (4 k-points, spin-polarised): from 2.0 min (104 atoms, 6 steps) to 13 min (103 atoms, 21 steps) on 16 vCPUs (Intel Xeon), summing to 1.7 h.", "r²SCAN+U single point, 3 runs (spin-polarised): from 17 s (26 atoms, 16 k-points) to 2.7 min (103 atoms, 12 k-points) on 16 vCPUs (Intel Xeon), summing to 3.6 min.", "Together these used 29 vCPU-hours.", "Its runs, timed or not, include those on the perfect crystal, but not any shared ones behind its element's energy."]}}